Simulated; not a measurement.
{"series": "Light atoms in amorphous W₃₆Si₁₄N₅₀", "what_changes": "the guest", "about": "These values are gathered from the members' own records, and the series may have further members that aren't given here. A pair of members is compared in the methods that have both. The methods disagree on it if two put it in opposite orders, each by more than any stated margin, and it's otherwise too close to tell if one is within that margin. Signs are counted likewise. A percentage is null where the mean size is within the margin. Agreement between methods doesn't show that they're right.", "quantities": [{"quantity": "the solution energy at a cell's lowest site, from the element's gas (or diamond, or α-boron), in eV", "methods_and_checks": ["Plane-wave PAW DFT in VASP 6.6.1, as means over periodic cells of 100 to 120 atoms that learned potentials quenched. The learned potential PET-MAD-S 1.6 mapped the guest's sites and hops. r²SCAN chose among them, and relaxed the lowest site and the highest saddle. PBEsol and RPBE are single points on those structures, scaled to their own volumes of the host, and may themselves prefer others. No value includes vibrations, and the search can miss a lower site or chain. Between the cells of one glass, the activation energy of diffusion has a standard deviation of about 15%. The solution energy's is 0.06 eV for H in alloys and 0.2 eV in nitrides and carbides (of a typical 0.4 eV), 0.2 to 0.3 eV for N, O and F (about 10%), 0.3 to 0.4 eV for B, C and Cl (35 to 50%), and 0.2, 0.45 and 0.7 eV for He, S and Ar (about 20%). Br's is 0.7 eV, as large as its typical value. A smaller difference between two hosts may be chance. This sort of case hasn't been checked against measurements. For H in metallic glasses, the same calculation mostly gave barriers that were too high, by 30 to 80%, and too low a D."], "members": [{"member": "H", "note": "Its record lists doubts.", "r²SCAN": -0.53, "PBEsol": -0.66, "RPBE": -0.35}, {"member": "C", "note": "The mean activation energies are over only 2 of the 3 cells. Its record lists doubts.", "r²SCAN": -0.17, "PBEsol": 0.07, "RPBE": 0.02}, {"member": "N", "note": "The mean activation energies are over only 2 of the 3 cells. The chain is one on which the added N atom itself travels. Trading places with the host's own N wasn't searched, and may be easier. Its record lists doubts.", "r²SCAN": -1.56, "PBEsol": -1.5, "RPBE": -0.92}, {"member": "O", "r²SCAN": -4.38, "PBEsol": -4.01, "RPBE": -3.54}, {"member": "F", "note": "Its record lists doubts.", "r²SCAN": -4.33, "PBEsol": -3.88, "RPBE": -3.63}, {"member": "Cl", "note": "The mean activation energies are over only 1 of the 3 cells. Its record lists doubts.", "r²SCAN": -1.34, "PBEsol": -1.19, "RPBE": -0.5}], "agreement": {"margin": 0.05, "all methods": {"on_each_member's_sign": {"agree": 5, "disagree": 1}, "on_each_pair's_order": {"agree": 14, "disagree": 1}}, "PBEsol against r²SCAN": {"on_each_member's_sign": {"agree": 5, "disagree": 1}, "on_each_pair's_order": {"agree": 14, "disagree": 0, "too_close_to_tell": 1}, "mean_difference": 0.19, "mean_absolute_difference_as_percent_of_the_mean_size": 11.4, "mean_absolute_difference_in_changes_between_members_as_percent_of_their_mean_size": 12.0}, "RPBE against r²SCAN": {"on_each_member's_sign": {"agree": 5, "disagree": 0, "too_close_to_tell": 1}, "on_each_pair's_order": {"agree": 14, "disagree": 0, "too_close_to_tell": 1}, "mean_difference": 0.565, "mean_absolute_difference_as_percent_of_the_mean_size": 27.5, "mean_absolute_difference_in_changes_between_members_as_percent_of_their_mean_size": 16.3}}}, {"quantity": "the activation energy of permeation: the highest saddle on the lowest endless chain, from the element's gas (or diamond, or α-boron), in eV", "methods_and_checks": ["Plane-wave PAW DFT in VASP 6.6.1, as means over periodic cells of 100 to 120 atoms that learned potentials quenched. The learned potential PET-MAD-S 1.6 mapped the guest's sites and hops. r²SCAN chose among them, and relaxed the lowest site and the highest saddle. PBEsol and RPBE are single points on those structures, scaled to their own volumes of the host, and may themselves prefer others. No value includes vibrations, and the search can miss a lower site or chain. Between the cells of one glass, the activation energy of diffusion has a standard deviation of about 15%. The solution energy's is 0.06 eV for H in alloys and 0.2 eV in nitrides and carbides (of a typical 0.4 eV), 0.2 to 0.3 eV for N, O and F (about 10%), 0.3 to 0.4 eV for B, C and Cl (35 to 50%), and 0.2, 0.45 and 0.7 eV for He, S and Ar (about 20%). Br's is 0.7 eV, as large as its typical value. A smaller difference between two hosts may be chance. This sort of case hasn't been checked against measurements. For H in metallic glasses, the same calculation mostly gave barriers that were too high, by 30 to 80%, and too low a D."], "members": [{"member": "H", "note": "Its record lists doubts.", "r²SCAN": 1.23, "PBEsol": 0.96, "RPBE": 1.3}, {"member": "C", "note": "The mean activation energies are over only 2 of the 3 cells. Its record lists doubts.", "r²SCAN": 3.33, "PBEsol": 3.12, "RPBE": 3.13}, {"member": "N", "note": "The mean activation energies are over only 2 of the 3 cells. The chain is one on which the added N atom itself travels. Trading places with the host's own N wasn't searched, and may be easier. Its record lists doubts.", "r²SCAN": 1.92, "PBEsol": 1.75, "RPBE": 2.13}, {"member": "O", "r²SCAN": -0.47, "PBEsol": -0.67, "RPBE": -0.07}, {"member": "F", "note": "Its record lists doubts.", "PBEsol": -0.55, "RPBE": -0.16}, {"member": "Cl", "note": "The mean activation energies are over only 1 of the 3 cells. Its record lists doubts.", "r²SCAN": 3.35, "PBEsol": 3.03, "RPBE": 3.52}]}, {"quantity": "the activation energy of diffusion: the highest saddle on the lowest endless chain, over the lowest site, in eV", "methods_and_checks": ["Plane-wave PAW DFT in VASP 6.6.1, as means over periodic cells of 100 to 120 atoms that learned potentials quenched. The learned potential PET-MAD-S 1.6 mapped the guest's sites and hops. r²SCAN chose among them, and relaxed the lowest site and the highest saddle. PBEsol and RPBE are single points on those structures, scaled to their own volumes of the host, and may themselves prefer others. No value includes vibrations, and the search can miss a lower site or chain. Between the cells of one glass, the activation energy of diffusion has a standard deviation of about 15%. The solution energy's is 0.06 eV for H in alloys and 0.2 eV in nitrides and carbides (of a typical 0.4 eV), 0.2 to 0.3 eV for N, O and F (about 10%), 0.3 to 0.4 eV for B, C and Cl (35 to 50%), and 0.2, 0.45 and 0.7 eV for He, S and Ar (about 20%). Br's is 0.7 eV, as large as its typical value. A smaller difference between two hosts may be chance. This sort of case hasn't been checked against measurements. For H in metallic glasses, the same calculation mostly gave barriers that were too high, by 30 to 80%, and too low a D."], "members": [{"member": "H", "note": "Its record lists doubts.", "r²SCAN": 1.76, "PBEsol": 1.62, "RPBE": 1.64}, {"member": "C", "note": "The mean activation energies are over only 2 of the 3 cells. Its record lists doubts.", "r²SCAN": 3.59, "PBEsol": 3.17, "RPBE": 3.2}, {"member": "N", "note": "The mean activation energies are over only 2 of the 3 cells. The chain is one on which the added N atom itself travels. Trading places with the host's own N wasn't searched, and may be easier. Its record lists doubts.", "r²SCAN": 3.64, "PBEsol": 3.4, "RPBE": 3.16}, {"member": "O", "r²SCAN": 3.91, "PBEsol": 3.35, "RPBE": 3.47}, {"member": "F", "note": "Its record lists doubts.", "r²SCAN": 3.72, "PBEsol": 3.33, "RPBE": 3.47}, {"member": "Cl", "note": "The mean activation energies are over only 1 of the 3 cells. Its record lists doubts.", "r²SCAN": 4.48, "PBEsol": 4.19, "RPBE": 3.9}], "agreement": {"margin": 0.05, "all methods": {"on_each_member's_sign": {"agree": 6, "disagree": 0}, "on_each_pair's_order": {"agree": 11, "disagree": 1, "too_close_to_tell": 3}}, "PBEsol against r²SCAN": {"on_each_member's_sign": {"agree": 6, "disagree": 0}, "on_each_pair's_order": {"agree": 11, "disagree": 1, "too_close_to_tell": 3}, "mean_difference": -0.34, "mean_absolute_difference_as_percent_of_the_mean_size": 9.7, "mean_absolute_difference_in_changes_between_members_as_percent_of_their_mean_size": 18.7}, "RPBE against r²SCAN": {"on_each_member's_sign": {"agree": 6, "disagree": 0}, "on_each_pair's_order": {"agree": 13, "disagree": 0, "too_close_to_tell": 2}, "mean_difference": -0.377, "mean_absolute_difference_as_percent_of_the_mean_size": 10.7, "mean_absolute_difference_in_changes_between_members_as_percent_of_their_mean_size": 20.8}}}]}